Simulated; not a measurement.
{"step": "Al(Me-amd)(CH3)* → Al(CH3)* + Me-amd*", "abbreviations": {"Me-amd": "N,N'-dimethylacetamidinate, C4H9N2"}, "face": "Rh(111)", "about": "Part of a network of reactions for the thermal atomic layer deposition of Rh on itself. The slab was cut from the crystal at rev-vdW-DF2's lattice (a = 3.811 Å), and is 6.6 Å thick, with its lowest 50% of atoms held. In rev-vdW-DF2's tests of this slab with Cl, CO and an adatom, a finer k-mesh than the energies' moved an energy of adsorption by up to 0.01 eV (0.6%), a wider cell (where the site was the same) by 0.04 eV (2.1%), and more held layers by 0.06 eV (3.0%), where the percentages are of those energies' mean size. The clean slab has no moment in rev-vdW-DF2, but r²SCAN+rVV10 has a magnetic state that is 3 meV an atom lower, which isn't used.", "method": "Plane-wave PAW DFT in our DFT code. rev-vdW-DF2 made the structures and vibrations, from starts that learned potentials proposed, and r²SCAN+rVV10, optB88-vdW and RPBE are single points on those structures. optB88-vdW is close kin to rev-vdW-DF2, so their agreement shows little, and RPBE has no dispersion, so it binds large fragments too weakly. A star marks what is adsorbed. Each fragment is alone in its cell on a clean face, where a film that grows is crowded and rough. Energies are electronic, with no zero-point energy unless they say so. The slab is Rh64, with its lowest 32 atoms held, in a cell of 1.01 nm² by 25 Å, with a dipole correction. Its k-mesh is 2×2 shifted for structures and 3×3 shifted for energies, which are extrapolated from a Gaussian smearing of 0.2 eV. Each energy had a search for lower electronic states. rev-vdW-DF2's also tested for a magnet, and the other methods have spin only where it found one. Wavenumbers are with the slab held still, so by the reduced mass the stretch of a bond to one of its atoms is too low, by up to about half where that atom is much the lighter. Reactants and products are each at their lowest found, and apart, from runs that aren't among those timed here. Atoms count as bonded within 1.22 times the sum of their covalent radii plus 0.1 Å, and hollows of different stacking aren't told apart.", "search": "The learned potential PET-MAD began 32 scans, and refined the lowest, which it also tried at 24 other places. Another learned potential climbed from 32 copies of the lowest tops. DFT tried 1 of the lowest paths, and a lower one may exist. Moves between sites and conformers are taken to be faster than the step. One calculator jumped between all these structures, which is the likely cause of any warning on its trajectory's energy.", "known_errors": ["Against 15 barriers of small molecules on Ru, Rh, Ir and NiAl, derived from measurements (three are those of functionals that match molecular beams, one of them RPBE), the mean absolute error was 0.41 eV (46% of the mean size) in rev-vdW-DF2, 0.50 (55%) in r²SCAN+rVV10, 0.35 (39%) in optB88-vdW and 0.16 (18%) in RPBE. On average rev-vdW-DF2 put the 7 from the gas 0.56 eV (77%) too low, the 5 splittings on the surface 0.29 eV (31%) too low and the 3 recombinations 0.28 eV (22%) too high. In rev-vdW-DF2, 29 differences between them of over 0.2 eV (0.87 on average) were 58% off, and 86% had the right sign. So rev-vdW-DF2 missed our pass mark (0.2 eV and 25%, with differences under 50% off and 85% right in sign). RPBE met it. Trends between faces are barely tested. No measured case had a halogen, a precursor or a large ligand, or was on Mo or a silicide.", "In all 26 whole reactions that were checked against tabulated enthalpies (of metal halides, carbonyls and RuO₄), all four methods put the way from the gaseous precursor to the film too far uphill, by a mean 1.6 to 1.9 eV a molecule (47% to 57% of the mean size). Their spread doesn't show this error, and how it's shared among the steps is unknown.", "A random 162 steps were searched again on PET-MAD alone, about three times as hard and from another seed. In rev-vdW-DF2 its top was over 0.1 eV lower (about 14% of a typical barrier) in 24, and that much higher in 11. Only 10 of the lower ones were converged saddles that lead to the products, and those were at most 0.5 eV lower.", "As a test of the program alone, VASP made r²SCAN+rVV10 single points on the same structures for 1099 steps of smaller fragments without spin. Its barriers differed from our DFT code's by a mean 0.004 eV (0.6% of their mean size), and by at most 0.03."], "outcome": "The top is a saddle that was converged on DFT's forces, with a negative curvature along its mode. DFT relaxations from its two sides gave the structures before and after it. Those could stop at 0.05 eV/Å, so either may be a shelf and no true minimum.", "top_above_the_reactants_eV": {"rev-vdW-DF2": 0.43, "r²SCAN+rVV10": 0.5, "optB88-vdW": 0.41, "RPBE": 0.18, "range": "0.32 eV, 84% of their mean size (0.09 eV without RPBE)"}, "reaction_energy_eV": {"rev-vdW-DF2": 0.32, "r²SCAN+rVV10": 0.38, "optB88-vdW": 0.32, "RPBE": -0.11, "range": "0.49 eV, 173% of their mean size (0.06 eV without RPBE)", "signs": "differ, but only by RPBE's"}, "rates": {"about": "By transition-state theory, at kT/h over the highest in free energy of the top and the two sides, with no tunnelling, diffusion or count of equivalent paths. Where two fragments meet, a constant is per site, and is to be multiplied by both coverages. The adsorbate's atoms vibrate harmonically on a rigid slab, with imaginary modes and those under 50 cm⁻¹ raised to that, which understates the entropy of what is loosely bound.", "°C": [200, 300, 400], "forward": {"rev-vdW-DF2_zero_point_change_to_the_top_eV": 0.0, "rev-vdW-DF2_prefactor_over_the_top_at_300_°C_per_s": "3.9e+13", "log10_rate_constant_per_s": {"rev-vdW-DF2": [8.9, 9.7, 10.4], "r²SCAN+rVV10": [8.2, 9.2, 9.9], "optB88-vdW": [9.1, 9.9, 10.5], "RPBE": [11.6, 12.0, 12.3], "range": [3.4, 2.8, 2.4], "range_without_RPBE": [0.9, 0.7, 0.6]}}, "backward": {"rev-vdW-DF2_zero_point_change_to_the_top_eV": 0.01, "rev-vdW-DF2_prefactor_over_the_top_at_300_°C_per_s": "4.6e+11", "log10_rate_constant_per_s": {"rev-vdW-DF2": [10.4, 10.6, 10.8], "r²SCAN+rVV10": [10.3, 10.5, 10.7], "optB88-vdW": [10.7, 10.8, 10.9], "RPBE": [8.5, 9.1, 9.5], "range": [2.2, 1.7, 1.4], "range_without_RPBE": [0.4, 0.3, 0.2]}}}, "in_rev-vdW-DF2": {"apart": {"Al(Me-amd)(CH3)*": "Al to 3 Rh; N to 1 Rh (×2); C to 1 Rh", "Al(CH3)*": "Al to 3 Rh", "Me-amd*": "N to 1 Rh (×2)"}, "along_the_path": {"before": {"eV_against_the_top_on_the_structures_mesh": -0.19, "parting_Al1–N10_Å": 2.06, "bonded": "Al to 3 Rh; N to 1 Rh (×2)"}, "top": {"eV_against_the_top_on_the_structures_mesh": 0.0, "parting_Al1–N10_Å": 2.65, "bonded": "Al to 3 Rh; N to 1 Rh (×2)"}, "after": {"eV_against_the_top_on_the_structures_mesh": -0.08, "parting_Al1–N10_Å": 3.37, "bonded": "Al to 3 Rh; N to 1 Rh (×2)"}}, "at_the_top": {"bonds_to_the_slab_Å": {"Al1–Rh(s)": [2.4, 2.42, 2.75], "N10–Rh(s)": [2.08], "N16–Rh(s)": [2.06]}, "own_bonds_Å": {"Al1–C2": 1.97, "C6–N10": 1.47, "N10–C11": 1.36, "C11–C12": 1.51, "C11–N16": 1.33, "N16–C17": 1.46}, "bader_charge_e": 0.9, "bader_charges_e": {"Al1": 1.94, "C2": -0.7, "C6": 0.31, "N10": -1.09, "C11": 1.0, "C12": 0.02, "N16": -1.06, "C17": 0.32}, "work_function_eV": {"clean": 5.43, "with_it": 4.0}, "d_band_centre_of_the_bonded_atoms_when_clean_eV": -1.77, "largest_move_of_a_slab_atom_Å": 0.13, "wavenumbers_cm-1": "132i 55 65 70 97 98 115 136 142 185 192 217 235 246 254 271 298 375 438 518 541 616 621 630 641 806 955 1001 1016 1066 1075 1093 1122 1126 1151 1332 1353 1366 1389 1395 1399 1404 1416 1420 1424 1438 1457 1492 2881 2882 2931 2933 2934 2954 2969 2970 3010 3011 3016 3082", "structure_Å": "Al1 0.00 0.00 1.93; C2 0.31 -0.11 3.87; H3 1.21 -0.70 4.06; H4 0.47 0.90 4.30; H5 -0.53 -0.59 4.40; C6 -3.13 0.55 2.92; H7 -4.16 0.94 2.93; H8 -3.15 -0.42 2.40; H9 -2.80 0.37 3.96; N10 -2.22 1.44 2.20; C11 -1.84 2.59 2.81; C12 -2.25 2.81 4.25; H13 -3.33 2.62 4.35; H14 -2.06 3.83 4.58; H15 -1.73 2.12 4.93; N16 -1.12 3.50 2.17; C17 -0.54 4.61 2.92; H18 -0.11 4.28 3.88; H19 0.28 5.04 2.32; H20 -1.27 5.42 3.10; Rh(s) -1.02 -1.07 0.01; Rh(s) 0.41 1.35 -0.01; Rh(s) 1.72 -1.03 0.06; Rh(s) -2.32 1.32 0.13; Rh(s) -0.99 3.64 0.12"}}, "run_times": ["a search for a fragment's poses with the learned potential PET-MAD (84 atoms): 607 s on 16 vCPUs (Intel Xeon).", "a search for a step's saddles with the learned potential PET-MAD (84 atoms): 1,171 s on 16 vCPUs (AMD EPYC).", "rev-vdW-DF2 search for a saddle and its ends in our DFT code, with the learned potential PET-MAD choosing the steps (84 atoms): 418 s on 16 vCPUs (Intel Xeon).", "rev-vdW-DF2 relaxation of a slab in our DFT code (64 atoms): 27 s on 16 vCPUs (AMD EPYC).", "rev-vdW-DF2 single point on a slab in our DFT code, with a search for lower electronic states, 3 runs (64 to 84 atoms): 18 to 269 s each on 16 vCPUs (AMD EPYC).", "r²SCAN+rVV10 single point on a slab in our DFT code, with a search for lower electronic states, 2 runs (64 to 84 atoms): 101 to 151 s each on 16 vCPUs (AMD EPYC).", "optB88-vdW single point on a slab in our DFT code, with a search for lower electronic states, 2 runs (64 to 84 atoms): 40 to 258 s each on 16 vCPUs (AMD EPYC, Intel Xeon).", "RPBE single point on a slab in our DFT code, with a search for lower electronic states, 2 runs (64 to 84 atoms): 29 to 64 s each on 16 vCPUs (AMD EPYC, Intel Xeon).", "searches for saddles and their ends with a learned potential, and not DFT (84 atoms): 29 s on one shared H100.", "rev-vdW-DF2 force constants of an adsorbate by finite differences in our DFT code, 4 runs (84 atoms): 474 to 1,785 s each on 16 vCPUs (AMD EPYC, Intel Xeon)."]}